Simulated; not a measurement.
{"material": "amorphous Nb₀.₉Mg₀.₁O₂.₀₁N₀.₂₂ on GaN", "family": "amorphous insulators on GaN and silicon carbide", "design": {"channel": "GaN", "host": "Nb", "guest": "Mg", "share": 0.1, "nitrogen": 0.1}, "what": "one cell of amorphous Nb₀.₉Mg₀.₁O₂.₀₁N₀.₂₂", "formula": "Mg3Nb27N7O60", "method": "Quenched from the melt with the learned potential PET-MAD, which also gave the vibrations, and relaxed with its cell in r²SCAN (our DFT code). The gap with vibrations is from one snapshot, so its difference from the gap at rest is noisy. A gap is at Γ. It passes over one filled level for every 20 anions, and up to as many empty ones that are spread over fewer than ten atoms. The optical permittivity is from r²SCAN in VASP.", "check_against_measurements": {"summary": "Barriers for holes were compared with 18 photoemission values from three groups, mostly of simple oxides on GaN. A change of insulator within one group's values was 0.63 eV off, against 1.03 eV for predicting no change, but among the metal oxides alone it was hardly better than predicting no change. Barriers for electrons failed the same check (1.6 eV off, no better than no change), and oxynitrides, the interface's own dipole and the other properties are unchecked.", "properties": {"barrier for holes": {"bar": "missed, with an error in a change of 0.63 eV, where 0.5 was allowed and predicting no change gives 1.03", "least_change_taken_as_resolved": "0.65 eV"}}, "failed": {"barrier for electrons": "an error in a change of 1.63 eV, against a bar of 0.50 and 1.60 for predicting no change"}}, "known_limit": "Against 12 measured cases on GaN and SiC, ten of this method's conduction edges were within about 0.8 eV, as often high as low. MgO's was about 3 eV too low, and that of an oxide of Al and Ti 1.5 eV too high. So a change in the barrier for electrons between insulators was no better than predicting none.", "caveats": ["By our own rule, a cell is partly crystallised if its cations' strongest Bragg peak is over half a perfect crystal's. Glassy ones have 0.15 to 0.4 of it, and some lie between.", "The hybrid's gaps of these glasses can miss those of real films by about 2 eV either way. Silica's is 9.9 eV against a measured 8.9 (Afanas'ev and Stesmans, 2000), and MgO's barriers on GaN are 2.3 eV for holes and 0.1 for electrons, against a measured 1.2 and 2.8 (Supardan and colleagues, 2019)."], "quench_ps": 14.4, "partly_crystallised": false, "gap_ev": {"r2scan": 3.087, "hse06": 3.972, "dielectric_dependent_pbe0": 4.54, "dielectric_dependent_pbe0_with_vibrations": 4.42}, "cations": {"Mg": {"anions_around": 5.0, "median_bond_angstrom": 2.061}, "Nb": {"anions_around": 5.333, "median_bond_angstrom": 1.939}}, "largest_force_left_ev_angstrom": 0.037, "structure_from_learned_potential": {"lattice_angstrom": [[11.63, 0.0, 0.0], [0.0, 11.63, 0.0], [0.0, 0.0, 11.63]], "sites_fractional": [["O", 0.1723, 0.78, 0.9417], ["Nb", 0.7081, 0.7023, 0.3107], ["N", 0.3027, 0.1009, 0.4462], ["O", 0.9841, 0.9982, 0.3369], ["Nb", 0.5027, 0.5539, 0.829], ["O", 0.7537, 0.3599, 0.3946], ["N", 0.1164, 0.3438, 0.83], ["Nb", 0.2266, 0.2777, 0.7439], ["O", 0.4706, 0.953, 0.5258], ["O", 0.6288, 0.8167, 0.3884], ["Nb", 0.9539, 0.3692, 0.8295], ["O", 0.8313, 0.8138, 0.2777], ["O", 0.8023, 0.178, 0.5104], ["O", 0.364, 0.1767, 0.2135], ["O", 0.2035, 0.3898, 0.2469], ["Nb", 0.3325, 0.4776, 0.3025], ["Nb", 0.6847, 0.4784, 0.4821], ["Nb", 0.694, 0.5803, 0.0229], ["O", 0.0877, 0.7078, 0.3486], ["Nb", 0.8295, 0.8652, 0.0076], ["O", 0.9037, 0.3103, 0.9712], ["O", 0.4614, 0.5924, 0.6769], ["O", 0.7328, 0.9268, 0.8936], ["Mg", 0.6227, 0.0353, 0.9955], ["N", 0.9576, 0.8883, 0.9061], ["O", 0.1381, 0.97, 0.5043], ["O", 0.9983, 0.9187, 0.6758], ["O", 0.4704, 0.9626, 0.2824], ["O", 0.4835, 0.4023, 0.8035], ["O", 0.274, 0.4067, 0.6522], ["O", 0.5221, 0.0775, 0.8545], ["O", 0.6575, 0.6001, 0.8574], ["Nb", 0.7241, 0.1984, 0.3687], ["N", 0.7296, 0.4314, 0.0715], ["N", 0.5685, 0.1538, 0.4126], ["N", 0.4599, 0.4327, 0.2202], ["O", 0.5536, 0.4088, 0.5433], ["O", 0.7393, 0.1631, 0.0172], ["O", 0.12, 0.1675, 0.2296], ["O", 0.0372, 0.4544, 0.3962], ["Nb", 0.9902, 0.603, 0.424], ["Nb", 0.3991, 0.4764, 0.5693], ["Mg", 0.3489, 0.0377, 0.9143], ["O", 0.8321, 0.6043, 0.3736], ["O", 0.7461, 0.0038, 0.6561], ["O", 0.8951, 0.102, 0.7777], ["Nb", 0.8475, 0.9185, 0.7537], ["O", 0.3763, 0.625, 0.9048], ["Nb", 0.0936, 0.9139, 0.0054], ["Nb", 0.1234, 0.0787, 0.3672], ["O", 0.9221, 0.5207, 0.8254], ["O", 0.2245, 0.0123, 0.0514], ["O", 0.2723, 0.6173, 0.2314], ["O", 0.9469, 0.3378, 0.1962], ["O", 0.3295, 0.2028, 0.8482], ["O", 0.2784, 0.9107, 0.6517], ["O", 0.6139, 0.5922, 0.3935], ["Nb", 0.2185, 0.7694, 0.259], ["Nb", 0.3516, 0.0341, 0.1721], ["O", 0.7329, 0.0143, 0.3645], ["O", 0.4321, 0.2132, 0.6483], ["O", 0.1126, 0.8176, 0.1448], ["Mg", 0.87, 0.6164, 0.6988], ["O", 0.8115, 0.7036, 0.0127], ["O", 0.1532, 0.1528, 0.6658], ["O", 0.4621, 0.0264, 0.0583], ["O", 0.3613, 0.3427, 0.437], ["Nb", 0.505, 0.2236, 0.8095], ["O", 0.3909, 0.8734, 0.8932], ["O", 0.5361, 0.5224, 0.0161], ["O", 0.9497, 0.9565, 0.1083], ["O", 0.9887, 0.6278, 0.5745], ["O", 0.8186, 0.7718, 0.7208], ["O", 0.8803, 0.3129, 0.6966], ["Nb", 0.3275, 0.7641, 0.9758], ["O", 0.232, 0.9569, 0.2891], ["Nb", 0.7933, 0.1674, 0.6778], ["O", 0.6551, 0.2741, 0.2042], ["Nb", 0.1384, 0.991, 0.6902], ["O", 0.6572, 0.2301, 0.7439], ["O", 0.6533, 0.6659, 0.1656], ["O", 0.732, 0.9505, 0.1202], ["O", 0.1621, 0.989, 0.8477], ["Nb", 0.5688, 0.9723, 0.3999], ["Nb", 0.5583, 0.37, 0.1054], ["Nb", 0.4195, 0.2017, 0.4841], ["Nb", 0.3038, 0.9304, 0.4894], ["O", 0.8297, 0.1541, 0.2385], ["Nb", 0.8506, 0.973, 0.2474], ["O", 0.3411, 0.8046, 0.133], ["O", 0.304, 0.793, 0.4067], ["O", 0.0697, 0.2192, 0.4308], ["O", 0.5164, 0.2768, 0.9817], ["Nb", 0.0687, 0.3166, 0.2921], ["O", 0.7611, 0.5316, 0.603], ["Nb", 0.8074, 0.2708, 0.102], ["N", 0.3514, 0.5604, 0.4499]]}, "structure_after_r2scan": {"lattice_angstrom": [[11.78, -0.046, -0.421], [-0.046, 11.717, -0.481], [-0.421, -0.481, 10.855]], "sites_fractional": [["O", 0.1774, 0.7867, 0.8645], ["Nb", 0.7313, 0.7042, 0.3355], ["N", 0.2992, 0.0895, 0.4591], ["O", 0.9928, 0.0012, 0.3199], ["Nb", 0.4426, 0.5402, 0.856], ["O", 0.7242, 0.3525, 0.457], ["N", 0.1425, 0.3625, 0.8658], ["Nb", 0.231, 0.2872, 0.7554], ["O", 0.48, 0.9579, 0.5629], ["O", 0.6526, 0.8201, 0.4199], ["Nb", 0.9841, 0.397, 0.8659], ["O", 0.83, 0.8211, 0.2791], ["O", 0.8304, 0.175, 0.5154], ["O", 0.3844, 0.1472, 0.2536], ["O", 0.1927, 0.3942, 0.2347], ["Nb", 0.3228, 0.4844, 0.2865], ["Nb", 0.6755, 0.4864, 0.5401], ["Nb", 0.672, 0.5709, 0.0242], ["O", 0.1046, 0.7157, 0.3332], ["Nb", 0.8209, 0.8379, 0.9702], ["O", 0.9259, 0.3374, 0.0058], ["O", 0.378, 0.5908, 0.7096], ["O", 0.7257, 0.9098, 0.8498], ["Mg", 0.6409, 0.0355, 0.9663], ["N", 0.9375, 0.8154, 0.8526], ["O", 0.1393, 0.9707, 0.5087], ["O", 0.9608, 0.9467, 0.639], ["O", 0.4866, 0.954, 0.3126], ["O", 0.406, 0.3847, 0.8098], ["O", 0.239, 0.3873, 0.6271], ["O", 0.5249, 0.0722, 0.8253], ["O", 0.598, 0.5832, 0.8555], ["Nb", 0.7284, 0.1977, 0.3723], ["N", 0.7243, 0.4301, 0.0686], ["N", 0.5843, 0.1515, 0.4264], ["N", 0.4555, 0.4134, 0.2304], ["O", 0.5324, 0.4546, 0.596], ["O", 0.746, 0.1739, 0.9992], ["O", 0.1176, 0.1734, 0.2182], ["O", 0.067, 0.4695, 0.4194], ["Nb", 0.0234, 0.6208, 0.4338], ["Nb", 0.3657, 0.4697, 0.5727], ["Mg", 0.369, 0.0084, 0.8615], ["O", 0.8706, 0.621, 0.3726], ["O", 0.7103, 0.0054, 0.6049], ["O", 0.8548, 0.0919, 0.7833], ["Nb", 0.8119, 0.9161, 0.6957], ["O", 0.3432, 0.6245, 0.9547], ["Nb", 0.0705, 0.8781, 0.9482], ["Nb", 0.1388, 0.0728, 0.3422], ["O", 0.9623, 0.5452, 0.8492], ["O", 0.2844, 0.9714, 0.0127], ["O", 0.2907, 0.6254, 0.2132], ["O", 0.9285, 0.3327, 0.2528], ["O", 0.3311, 0.1768, 0.8249], ["O", 0.2682, 0.9566, 0.7011], ["O", 0.6531, 0.592, 0.4229], ["Nb", 0.2289, 0.7733, 0.249], ["Nb", 0.39, 0.0003, 0.1601], ["O", 0.7356, 0.014, 0.3547], ["O", 0.4429, 0.2205, 0.6219], ["O", 0.1501, 0.7911, 0.0922], ["Mg", 0.9058, 0.6534, 0.7202], ["O", 0.785, 0.686, 0.9901], ["O", 0.1186, 0.1695, 0.6838], ["O", 0.5073, 0.0248, 0.0699], ["O", 0.3617, 0.3414, 0.4245], ["Nb", 0.4995, 0.2199, 0.7901], ["O", 0.42, 0.8399, 0.8819], ["O", 0.5186, 0.5106, 0.0363], ["O", 0.9499, 0.9136, 0.0767], ["O", 0.0221, 0.6638, 0.5942], ["O", 0.7997, 0.7717, 0.6331], ["O", 0.8956, 0.3177, 0.7317], ["Nb", 0.3162, 0.7861, 0.972], ["O", 0.2229, 0.958, 0.2544], ["Nb", 0.7944, 0.1925, 0.6846], ["O", 0.6724, 0.2862, 0.2208], ["Nb", 0.1059, 0.0125, 0.6766], ["O", 0.6547, 0.2478, 0.7427], ["O", 0.6585, 0.6614, 0.1821], ["O", 0.7415, 0.9444, 0.0871], ["O", 0.0921, 0.0032, 0.8574], ["Nb", 0.5936, 0.9718, 0.4432], ["Nb", 0.558, 0.3661, 0.1163], ["Nb", 0.4188, 0.1946, 0.4308], ["Nb", 0.3191, 0.9474, 0.5322], ["O", 0.8256, 0.1441, 0.2291], ["Nb", 0.8472, 0.9727, 0.2358], ["O", 0.3717, 0.8205, 0.1476], ["O", 0.304, 0.8207, 0.4158], ["O", 0.0968, 0.2213, 0.4408], ["O", 0.5146, 0.2694, 0.9781], ["Nb", 0.0755, 0.3199, 0.3162], ["O", 0.7828, 0.5379, 0.655], ["Nb", 0.8128, 0.2809, 0.1069], ["N", 0.3248, 0.5603, 0.4505]]}, "run_times": ["r²SCAN and HSE06 on the channel's crystal in our DFT code (4 atoms): 11 s on 16 vCPUs (Intel Xeon).", "melt, quench and vibrations of the glass with PET-MAD, 6 runs (97 atoms): 2,249 to 3,621 s each on 4 vCPUs (AMD EPYC).", "r²SCAN relaxation of the glass in our DFT code, 6 runs (97 atoms): 188 to 632 s each on 16 vCPUs (Intel Xeon).", "levels of the glass in our DFT code, once with HSE06 and twice with dielectric-dependent PBE0, 6 runs (97 atoms): 363 to 1,350 s each on 16 vCPUs (Intel Xeon).", "melt and quench of the insulator on the channel with PET-MAD, 10 runs (284 atoms): 697 to 2,693 s each on 16 vCPUs (AMD EPYC, Intel Xeon).", "r²SCAN relaxation of the stack in our DFT code, 10 runs (374 atoms): 374 to 1,761 s each on 16 vCPUs (Intel Xeon)."]}